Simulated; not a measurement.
{"film": "amorphous In–Ga–Zn oxide (In:Ga:Zn = 5:1:6)", "defect": "an oxygen vacancy", "series": "Oxygen vacancies in amorphous In–Ga–Zn oxide (In:Ga:Zn = 5:1:6), from site to site", "method": "Plane-wave PAW DFT in our DFT code, at the one k-point (¼, ¼, ¼) and at the film's own fixed lattice. r²SCAN found the structures, with the middle of a smooth cutoff at 330 eV in the searches and then at 540 eV. HSE06, DD-PBE0 and HISS are single points at those structures, at 510 eV. DD-PBE0 has 1/ε∞ = 0.256 of exact exchange, by the film's calculated ε∞, and HISS is a double range-separated hybrid. An even number of electrons was relaxed without spin, and then tested for a lower magnetic state in r²SCAN, but in the hybrids only at saddles with a narrow gap. \"HSE06, relaxed\" is no single point, but has each structure converged again in HSE06. At each charge DFT relaxed starting structures about the site, and for a full shell that stayed there a learned potential proposed more. The lowest form at the site was taken, which needn't be the lowest in the cell. Where hops were searched, it then settled, step by step, into any lower minimum that it reaches with its electrons kept, either over less than 0.2 eV or, if that minimum is no hop away, by a way no higher than its lowest hop. Values are for the settled form unless they say otherwise. A vacancy lies at that O site of the perfect film which is left over when all O are matched to those by the least movement, so it can move while trapped electrons stay on some of the same metals. An ionised one often settles at another site, and its main level then includes that move. Annealing, which wasn't done, would let an ionised one find lower sites and the glass close up further about it, and so raise its levels. A formation energy has the Fermi level at the conduction edge, counts O from ½O₂ and H from ½H₂ at rest, and has Kumagai and Oba's correction for a charge's images. A level (q/q′) is the Fermi level at which those charges tie. Levels are counted from the same method's conduction edge in the perfect cell, with its atoms at rest, so a negative one is in the gap and a positive one in the band. That edge is at Γ, from a 2×2×2 mesh. Electrons that spread over more than a quarter of the atoms are the band's, and give no value. Atoms' shares and charges, lengths and harmonic wavenumbers are r²SCAN's. A free energy adds the ideal gas and three modes for each atom that comes or goes, and no other change in the film's vibrations or edges. To see whether the glass itself had relaxed, each full shell's form was undone, with any missing O put back in the best of up to 25 holes. A form one hop away wasn't, and may include such a gain. It's the end of one of the lowest few hops, and others may end lower. In, Ga and Zn count as bonded to O within 2.65, 2.35 and 2.5 Å, and to H within 2.45, 2.2 and 2.25. A bond to O is broken or made if it passes that by 0.15 Å on both sides. Coordinates are in Å from the O, the vacant site, the H or the middle of two H.", "film's_making": "The film is modelled by 7 cubic, periodic and stoichiometric cells of 162 atoms, with no surface and no hydrogen of their own. A learned potential cooled each from a melt, at 10 K/ps from 1,900 to 700 K, at no pressure. 1 more of this film's cells was dropped for beginning to crystallise. r²SCAN relaxed the cells to zero pressure, though a cube keeps a shear stress of about 1 GPa, and aged them: it put a vacancy (neutral, and +2) or a proton at each O, or a hydride beside each metal atom, relaxed, undid that and relaxed again, and kept any form that was over 0.04 eV lower with no O–O or metal–metal bond. A wider search can still find lower ones. A sputtered or ALD film isn't made so, and its structure may differ.", "known_errors": "At 34 sites r²SCAN's search was repeated with twice the effort and another seed. Of their 60 forms, 49 kept their energy within 0.05 eV. Seven came out lower, by up to 0.4 eV (about 30% of r²SCAN's gap), and four higher, by up to 0.75. Forms in five compositions were relaxed again in cells eight times as large, in r²SCAN at the lower cutoff and with no new search. Some bare vacancies then gave their electrons to the band, and fell by 0.4 to 1.5 eV (30% of r²SCAN's gap or more), so the small cell can hold forms that a film wouldn't. They were all three neutral ones whose filled level lay within 0.3 eV of the conduction edge, three of 13 from there to 0.7, and seven of nine at +1 within 0.6, but none of 13 deeper forms. With electrons kept at the defect, 39 levels moved by 0.05 eV (root mean square; 4% of that gap), and 81 formation energies by 0.06, but 20 others, in which more than five atoms move over 0.5 Å, by 0.18 (15%). At the same structures, 16 r²SCAN levels differed in VASP by 0.04 eV, and 40 formation energies by 0.07 (root mean squares; 3 and 5% of the gap). From each method's conduction edge, 29 levels lay on average 0.57 eV higher in r²SCAN than in the RPA with G₀W₀'s edge, and 0.40 higher in HSE06 (19 and 14% of G₀W₀'s gap). DD-PBE0's and HISS's differed from the RPA's by 2 and 5% of it (root mean squares), though their gaps are 17% wider. Where the ionised vacancy barely stays at its site, how far it settles depends on the search. ", "lab_check": "We found no measured thermodynamic level or formation energy of this defect in an amorphous film, so those and their trends with composition are unchecked. In crystalline ZnO, each method makes the vacancy deep, with no stable +1 charge, as is observed. Its filled level's depth there was 32% (1.0 eV) less than its absorption peak's energy in HSE06, which misses our bar of 0.8 eV, and 9 to 11% less in DD-PBE0 and HISS. With no bar set, 53 neutral vacancies' filled levels in amorphous InGaZnO₄ were compared with the mean optical depths of states in two sorts of transistor, which were put down to vacancies only by comparison with DFT. On average HSE06's were 17 and 31% too shallow, DD-PBE0's 36 and 13% too deep, and HISS's within 15%. HSE06's gap of amorphous InGaZnO₄ is 21% under measured ones, and DD-PBE0's and HISS's are 8 to 9% over.", "cell": {"atoms": "In30 Ga6 Zn36 O90", "side_Å": 12.73, "film's_density_g/cm³": 6.14}, "site": "cell 7, site 121 (In2Ga), an O that was chosen at random, apart from its cell's others, but its defect then led to a lower form of the cell, in which it needn't be a typical one", "that_O_in_the_perfect_film": {"its_metals_(and_how_many_O_each_has)": "Ga at 1.82 Å (4 O), In at 2.13 Å (5 O), In at 2.19 Å (5 O)", "Bader_charge_e": -1.29, "electron's_potential_energy_over_the_mean_at_O_eV": 0.09, "atoms_within_3.5_Å_xyz": "O 0.00 0.00 0.00; Ga 1.17 0.34 -1.35; In 0.43 0.95 1.86; In -2.01 -0.69 -0.50; O -0.89 -2.07 -1.69; O 2.17 -0.19 1.92; O -2.73 1.13 0.30; O 1.02 2.12 -1.83; O -2.14 -1.74 1.34; O 3.01 0.12 -0.81; O -0.01 2.87 1.30; Zn 2.89 -1.38 0.55; O 1.24 -0.51 -3.01"}, "cell's_gap_eV": {"r²SCAN": 0.81, "HSE06": 1.9, "DD-PBE0": 2.65, "HISS": 2.78, "HSE06, relaxed": 1.98}, "calculated_static_permittivity_in_the_correction": 13.6, "charges": [{"charge": "+2", "starting_structures": "28, of which 3 went to another place or bonding", "film's_change": {"furthest_move": "O by 1.40 Å", "move_over_0.5_Å": "2 O", "bonds_broken": "2 In–O and 2 Zn–O", "bonds_made": "1 In–O and 1 Ga–O"}, "atoms_within_3.5_Å_xyz": "O -0.26 -1.25 -0.77; Ga 0.99 -0.05 -1.45; In -2.27 -0.62 -0.48; O 1.81 -0.33 1.72; O 0.64 1.69 -1.85; In 0.53 1.18 2.24; O -2.62 1.24 0.36; O 2.84 0.01 -0.88; O -2.28 -1.67 1.37; O -0.03 2.89 1.34; Zn 2.85 -1.46 0.49; O 1.13 -0.79 -3.17; In 0.29 -3.38 -0.69", "formation_energy_eV": {"r²SCAN": 2.31, "HSE06": 2.5, "DD-PBE0": 3.18, "HISS": 3.6, "HSE06, relaxed": 2.56}, "of_which_the_images'_correction_in_r²SCAN_eV": 0.32, "a_lower_form_one_hop_away": {"hop": "the vacancy moves", "barrier_in_r²SCAN_eV": 0.29, "formation_energy_eV": {"r²SCAN": 1.75, "HSE06": 1.89, "DD-PBE0": 2.56, "HISS": 2.89, "HSE06, relaxed": 1.94}}}, {"charge": "+1", "starting_structures": "4, of which 4 gave electrons to the conduction band", "no_form": "r²SCAN found none here, and the hybrids weren't tried."}, {"charge": "0", "starting_structures": "28, of which 12 gave electrons to the conduction band", "trapped_electrons": {"of_the_highest_filled_level": "In with 3 O has 20% (and gains 0.67 e), Ga with 4 O has 9% (and gains 0.28 e)", "closest_of_those_metals": "In–Ga at 2.95 Å, against 3.35 in the perfect film"}, "film's_change": {"furthest_move": "O by 0.77 Å", "move_over_0.5_Å": "1 O and 1 In", "bonds_broken": "3 In–O", "bonds_made": "1 In–O and 1 Ga–O"}, "atoms_within_3.5_Å_xyz": "In 0.25 0.66 1.40; Ga 0.95 0.00 -1.39; O -0.44 -1.54 -1.43; In -2.21 -0.68 -0.54; O 0.68 1.75 -1.92; O 2.11 -0.31 1.80; O -2.68 1.15 0.33; O 2.87 0.01 -0.87; O -2.15 -1.71 1.33; O 0.05 2.78 1.34; Zn 2.90 -1.49 0.49; O -0.11 -0.16 3.43; O 1.31 -0.63 -3.15", "trapped_electrons'_Kohn–Sham_level_eV": {"r²SCAN": -0.13, "HSE06": -0.57, "DD-PBE0": -1.23, "HISS": -0.93, "HSE06, relaxed": -0.97}, "formation_energy_eV": {"r²SCAN": 3.58, "HSE06": 3.46, "DD-PBE0": 3.51, "HISS": 4.13, "HSE06, relaxed": 3.43}}], "level_(+2/0)_from_the_conduction_edge_eV": {"r²SCAN": 0.64, "HSE06": 0.48, "DD-PBE0": 0.17, "HISS": 0.27, "HSE06, relaxed": 0.43}, "that_level_with_the_lower_forms_one_hop_away_eV": {"r²SCAN": 0.91, "HSE06": 0.79, "DD-PBE0": 0.48, "HISS": 0.62, "HSE06, relaxed": 0.74}, "stable_charge_at_the_conduction_edge,_before_any_hop": {"r²SCAN": "+2", "HSE06": "+2", "DD-PBE0": "+2", "HISS": "+2", "HSE06, relaxed": "+2"}, "those_methods_agree_on_it": true, "notes": ["Adding this defect and undoing it lowered the cell by 0.13 eV in r²SCAN, so the search began again from the lower cell, in which the chosen O may have moved, and all values are counted from that.", "At charge 0, in r²SCAN, the highest filled level lies over the conduction edge or within 0.3 eV of it, so in a larger cell the band may take its electrons.", "At charge 0, r²SCAN's search found a way under 0.2 eV high on which it gives electrons to the conduction band."], "note_on_the_runs": "A run of rough relaxations has up to four, with the time of all and the steps of the longest.", "run_times": ["rough r²SCAN relaxations of a search, in our DFT code, 53 runs (161 to 162 atoms): 50 to 805 s each on 8 vCPUs (AMD EPYC, Intel Xeon).", "relaxations with a learned potential, and not DFT, 4 runs (161 atoms): 5 to 6 s each on one shared H100.", "r²SCAN relaxation and single point, in our DFT code, 3 runs (161 to 162 atoms): 224 to 248 s each on 8 vCPUs (AMD EPYC).", "single points in HSE06, DD-PBE0, HISS, with the search for lower states, in our DFT code, 3 runs (161 to 162 atoms): 35 to 37 s each on one H200.", "HSE06 relaxation and single point, in our DFT code, 3 runs (161 to 162 atoms): 19 to 23 s each on one H200.", "rough r²SCAN relaxations of a search, in our DFT code (161 atoms): 416 s on 4 vCPUs (AMD EPYC).", "the molecule O₂ in each method, in our DFT code (2 atoms): 66 s on one H200.", "r²SCAN force constants by finite differences, in our DFT code (162 atoms): 274 s on 8 vCPUs (AMD EPYC).", "single points in r²SCAN, HSE06, DD-PBE0, HISS, with the search for lower states, in our DFT code (162 atoms): 111 s on one H200.", "single points in HSE06, with the search for lower states, in our DFT code (162 atoms): 34 s on one H200.", "r²SCAN relaxation and single point, in our DFT code (162 atoms): 15 s on one H200."]}